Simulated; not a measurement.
{"formula": "MnCu5Sn2", "space_group": "P4/mmm", "property": "plasma frequency and Fermi velocity", "method": {"name": "r²SCAN", "program": "The DFT code and BoltzTraP2 26.3.1", "known_error": "In our tests on 28 metals, its plasma frequencies missed the measured ones by 13% in the median and were mostly too high, most of all in the magnets Fe and FeSn, at 1.7 and 2.6 times the measured."}, "notes": ["BoltzTraP2 interpolated the bands from 405 irreducible k-points. The sums over the Fermi surface are at 300 K, without spin–orbit coupling. The plasma frequency is Drude's, unscreened. All electrons are taken to have one mean free path λ, which isn't calculated. Correlations that make electrons heavier are left out.", "These are the figures of the magnetic order that is given, and can change much with that order.", "The remaining notes are on the crystal's structure and ground state.", "r²SCAN puts grey tin, the reference for Sn, about 0.1 eV per atom too far below white tin, the metal (against the real difference in Mehl et al., arXiv:2010.07168). So a metal's formation energy can be about 0.1 eV too high for each Sn atom, as our fit to measured intermetallics also finds, with a wide scatter. That changes its energy above the hull only where elemental Sn is a competing phase.", "r²SCAN can give a metal moments that are too large, or that the real one lacks, and can choose the wrong order."], "caution": "The crystal's structure or ground state is in some doubt; see the notes after the results.", "values": {"plasma_frequency_eV": 6.1, "rms_fermi_velocity_1e5_m_per_s": 8.64, "resistivity_times_mean_free_path_1e-16_ohm_m2": 12.4, "lowest_plasma_frequency_eV": 5.78, "highest_plasma_frequency_eV": 6.26, "resistivity_times_mean_free_path_along_best_axis_1e-16_ohm_m2": 11.6, "resistivity_times_mean_free_path_along_worst_axis_1e-16_ohm_m2": 14.1, "spin_polarisation_of_current_percent": 43}, "structure": {"cell": {"a": 4.03, "c": 7.129}, "sites": [["Mn", "1a", 0, 0, 0], ["Cu", "1d", 0.5, 0.5, 0.5], ["Cu", "4i", 0, 0.5, 0.2563], ["Sn", "1b", 0, 0, 0.5], ["Sn", "1c", 0.5, 0.5, 0]], "relaxed_in": "r²SCAN", "starting_structure": "a calculated one from the Open Quantum Materials Database"}, "ground_state": {"method": "r²SCAN", "program": "dft", "energy_above_hull_meV_per_atom": 82, "magnetic_order": "ferromagnetic"}, "notes_on_the_results": {"notes": ["The plasma frequency is 6.26 eV in the ab plane and 5.78 along c, with a root mean square of 6.10.", "The resistivity times λ is 11.6 × 10⁻¹⁶ Ω m² in the ab plane and 14.1 along c, with a harmonic mean of 12.4.", "The mean plasma frequency is 5.15 eV for the majority spin and 3.27 eV for the minority spin, which add in squares. In these sums the two spins have 0.12 and 0.16 states per eV and atom, with root-mean-square velocities of 11.1 and 6.14 × 10⁵ m/s. With one relaxation time, the current's spin polarisation is 43%, in favour of the majority spin.", "The remaining notes are on the crystal's structure and ground state.", "The crystal's relaxation moved far from the starting structure."]}, "run_times": {"this_property": ["r²SCAN single point with band energies, 5 runs (8 atoms, 720 k-points, spin-polarised): from 16 s to 21 s (both of those: bands at 320 k-points) on 16 vCPUs, summing to 90 s.", "BoltzTraP2, band interpolation and Boltzmann transport, 3 runs (8 atoms, 12 bands): from 17 s (75 irreducible k-points) to 31 s (405 irreducible k-points) on 4 vCPUs (AMD EPYC), summing to 66 s.", "Together these used 28 vCPU-minutes."]}}